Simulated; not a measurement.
{"formula": "Sc3O3N", "space_group": "P2_1/m", "property": "band gap under pressure", "method": {"name": "r²SCAN, from cells of slightly less and more volume with the shape and atoms relaxed, at 0 K", "program": "dft", "known_error": "In our tests of r²SCAN on nine mostly stiff crystals without moments, the gap's dE/d ln V was on average 1.0 eV from the measured one and its dE/dP 7 meV per GPa, though a soft crystal's error per GPa can be many times that."}, "notes": ["The remaining notes are on the crystal's structure and ground state.", "The gap in r²SCAN is typically 20 to 30% too narrow, by our tests."], "caution": "Some of these results are doubtful; see the notes after them.", "values": {"gap_slope_with_pressure_meV_per_GPa": -3.1, "gap_slope_with_log_volume_eV": 0.57, "least_direct_gap_slope_with_log_volume_eV": 0.77, "hydrostatic_bulk_modulus_GPa": 187}, "structure": {"cell": {"a": 5.951, "b": 3.143, "c": 8.728, "beta": 100.1}, "sites": [["Sc", "2e", 0.0867, 0.25, 0.359], ["Sc", "2e", 0.233, 0.25, 0.9433], ["Sc", "2e", 0.5894, 0.25, 0.3512], ["O", "2e", 0.015, 0.25, 0.1216], ["O", "2e", 0.5485, 0.25, 0.1191], ["O", "2e", 0.6524, 0.25, 0.6152], ["N", "2e", 0.1589, 0.25, 0.6298]], "relaxed_in": "r²SCAN", "starting_structure": "a calculated one from the Alexandria database"}, "ground_state": {"method": "r²SCAN", "program": "dft", "energy_above_hull_meV_per_atom": 89, "band_gap_eV": 1.6, "magnetic_order": "none"}, "notes_on_the_results": {"notes": ["With 2% less and more volume (steps of 0.02 in ln V), and the shape and atoms relaxed, the pressure changes by +3.89 and −3.58 GPa, which is a bulk modulus of 187 GPa. Each 1% of volume changes a by 0.33%, b by 0.27% and c by 0.39%, and the angles too.", "The r²SCAN gap changes by −13 meV when squeezed and by +10 meV when stretched, so dE/d ln V is 0.57 eV and dE/dP is −3.1 meV per GPa.", "The least direct gap changes by −17 meV when squeezed and by +14 meV when stretched, so its dE/d ln V is 0.77 eV and its dE/dP is −4.1 meV per GPa.", "A slope of under 1 eV in the volume is within the method's error, so even its sign is unsure."]}, "run_times": {"this_property": ["r²SCAN relaxation in a fixed cell, 7 runs (14 atoms, 240 k-points): from 9 s to 19 s (both of those: 4 steps) on 16 vCPUs (AMD EPYC), summing to 96 s.", "r²SCAN single point with band energies, 3 runs (14 atoms, 60 k-points, bands at 75 k-points): 17 to 20 s each on 4 vCPUs (AMD EPYC), summing to 55 s.", "Together these used 29 vCPU-minutes."]}}